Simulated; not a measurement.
{"step": "ScBr* → Sc* + Br*", "covered_by": "Al*, 16 in the cell, or 13.8 a nm²", "face": "Al₃Sc(111)", "about": "Part of a network of reactions for the thermal atomic layer deposition of Al3Sc on itself. The slab was cut from the crystal at rev-vdW-DF2's lattice (a = 4.094 Å), and is 7.3 Å thick, with its lowest 50% of atoms held and Al and Sc outermost. In rev-vdW-DF2 it had the lowest surface energy of 9 endings of 5 low-index faces that aren't polar, each in its smallest cell, at chemical potentials midway between those of the film's equilibria with its two neighbouring solids. In rev-vdW-DF2's tests of this slab with Cl, CO and an adatom, a finer k-mesh than the energies' moved an energy of adsorption by up to 0.03 eV (2.3%), a wider cell (where the site was the same) by 0.04 eV (2.8%), and more held layers by 0.11 eV (7.6%), where the percentages are of those energies' mean size.", "method": "Plane-wave PAW DFT in our DFT code. rev-vdW-DF2 made the structures and vibrations, from starts that learned potentials proposed, and r²SCAN+rVV10, optB88-vdW and RPBE are single points on those structures. optB88-vdW is close kin to rev-vdW-DF2, so their agreement shows little. RPBE has no dispersion, so it binds large fragments too weakly, to the slab and to each other. A star marks what is adsorbed. Energies are electronic, with no zero-point energy unless they say so. PET-MAD ran with D3 dispersion. The slab is Al48Sc16, with its lowest 32 atoms held, in a cell of 1.16 nm² by 27.5 Å, with a dipole correction. Its k-mesh is 2×2 shifted for structures and 3×3 shifted for energies, which are extrapolated from a Gaussian smearing of 0.2 eV. Each energy had a search for lower electronic states. rev-vdW-DF2's also tested for a magnet, and the other methods have spin only where it found one. In a bond or a structure the slab's atoms are marked (s) and the layer's (l), and z is from the slab's highest atom under the layer alone. Atoms count as bonded within 1.22 times the sum of their covalent radii plus 0.1 Å, and hollows of different stacking aren't told apart. Wavenumbers are with the slab held still, so by the reduced mass the stretch of a bond to one of its atoms is too low, by up to about half where that atom is much the lighter. The layer is held still too, so the stretch of a heavy atom's bond to one of its light atoms can be several times too low. The layer serves as the surface. Its atoms stay near their places in the lowest arrangement found in which all touch the slab, and none of the slab's moves by over about 1.8 Å. Each energy is taken against that layer alone. Whatever the equation names is added to the whole layer. Whether such a layer would form, or last at a process's temperature, isn't tested here. Each reactant and product is at its lowest found, in a cell of its own with the whole layer.", "the_layer_alone_in_rev-vdW-DF2": {"copies_by_their_bonds": {"Al to 2 Al and 1 Sc": 12, "Al to 3 Al": 4}, "contacts_of_bonding_length_between_copies": {"Al–Al": 48}}, "search": "The learned potential PET-MAD began 18 scans and 40 guesses with the bonds half made, and refined the lowest. DFT tried 3 of its lowest paths, and a lower one may exist. Moves between sites are taken to be faster than the step.", "known_errors": ["Against 15 barriers of small molecules on Ru, Rh, Ir and NiAl, derived from measurements (three are those of functionals that match molecular beams, one of them RPBE), the mean absolute error was 0.41 eV (46% of the mean size) in rev-vdW-DF2, 0.50 (55%) in r²SCAN+rVV10, 0.35 (39%) in optB88-vdW and 0.16 (18%) in RPBE. On average rev-vdW-DF2 put the 7 from the gas 0.56 eV (77%) too low, the 5 splittings on the surface 0.29 eV (31%) too low and the 3 recombinations 0.28 eV (22%) too high. In rev-vdW-DF2, 29 differences between them of over 0.2 eV (0.87 on average) were 58% off, and 86% had the right sign. So rev-vdW-DF2 missed our pass mark (0.2 eV and 25%, with differences under 50% off and 85% right in sign). RPBE met it. Trends between faces are barely tested. No measured case had a halogen, a precursor or a large ligand, or was on Mo or a silicide.", "In all 26 whole reactions that were checked against tabulated enthalpies (of metal halides, carbonyls and RuO₄), all four methods put the way from the gaseous precursor to the film too far uphill, by a mean 1.6 to 1.9 eV a molecule (47% to 57% of the mean size). Their spread doesn't show this error, and how it's shared among the steps is unknown.", "That check is of clean faces. Among spectators only two values were checked, water's binding among O on Ru and CO's barrier to burning among O on Rh (with 0.44 of a layer, against the measured 0.5), and the mean absolute error was 0.18 eV (20% of the mean size) in rev-vdW-DF2, 0.33 (37%) in r²SCAN+rVV10, 0.18 (21%) in optB88-vdW and 0.27 (30%) in RPBE. These are too few for a pass.", "A lower arrangement may exist. A fragment that is no step's reactant has seldom had such a start.", "Of 161 random states and tops on covered faces, a search twice as long from another seed found one lower by over 0.1 eV for 29 (18%), by 1.12 eV at most, and only a higher one for 25. It found one for 1 of the 2 that had none.", "In 14 random cases with no spin in the narrower cells, VASP's r²SCAN+rVV10 gave the saddles' heights over their two ends within 0.008 eV of this program's on average (1.0% of their mean size), and 0.04 eV at worst."], "outcome": "The top is a saddle that was converged on DFT's forces, with a negative curvature along its mode. DFT relaxations from its two sides gave the structures before and after it. Those could stop at 0.05 eV/Å, so either may be a shelf and no true minimum.", "top_above_the_reactants_eV": {"covered": {"rev-vdW-DF2": 1.23, "r²SCAN+rVV10": 1.42, "optB88-vdW": 1.24, "RPBE": 1.53, "range": "0.30 eV, 22% of their mean size (0.19 eV without RPBE)"}, "clean": {"rev-vdW-DF2": 1.0, "r²SCAN+rVV10": 1.15, "optB88-vdW": 1.01, "RPBE": 1.06}}, "top_above_the_products_eV": {"covered": {"rev-vdW-DF2": 0.11, "r²SCAN+rVV10": 0.13, "optB88-vdW": 0.1, "RPBE": 0.06, "range": "0.07 eV, of values near zero (0.03 eV without RPBE)"}, "clean": {"rev-vdW-DF2": 0.08, "r²SCAN+rVV10": 0.12, "optB88-vdW": 0.06, "RPBE": 0.06}}, "reaction_energy_eV": {"covered": {"rev-vdW-DF2": 1.13, "r²SCAN+rVV10": 1.29, "optB88-vdW": 1.15, "RPBE": 1.47, "range": "0.34 eV, 27% of their mean size (0.16 eV without RPBE)", "signs": "agree"}, "clean": {"rev-vdW-DF2": 0.92, "r²SCAN+rVV10": 1.03, "optB88-vdW": 0.96, "RPBE": 1.0}}, "rise_of_the_top_from_the_clean_face_eV": {"rev-vdW-DF2": 0.66, "r²SCAN+rVV10": 0.78, "optB88-vdW": 0.63, "RPBE": 0.66, "range": "0.15 eV, 22% of their mean size (0.15 eV without RPBE)", "signs": "agree"}, "rates": {"about": "By transition-state theory, at kT/h over the highest in free energy of the top and the two sides, with no tunnelling, diffusion or count of equivalent paths. Where two fragments meet, a constant is per site, and is to be multiplied by both coverages. The adsorbate's atoms vibrate harmonically on a rigid slab, with imaginary modes and those under 50 cm⁻¹ raised to that, which understates the entropy of what is loosely bound. They leave out the layer's own vibrations and the entropy of its arrangements.", "°C": [200, 300, 400], "forward": {"rev-vdW-DF2_zero_point_change_to_the_top_eV": -0.01, "rev-vdW-DF2_prefactor_over_the_top_at_300_°C_per_s": "1.7e+12", "log10_rate_constant_per_s": {"rev-vdW-DF2": [-0.8, 1.5, 3.1], "r²SCAN+rVV10": [-2.8, -0.2, 1.7], "optB88-vdW": [-0.9, 1.4, 3.0], "RPBE": [-4.0, -1.2, 0.8], "range": [3.2, 2.7, 2.3], "range_without_RPBE": [2.0, 1.7, 1.4]}}, "backward": {"rev-vdW-DF2_zero_point_change_to_the_top_eV": 0.0, "rev-vdW-DF2_prefactor_over_the_top_at_300_°C_per_s": "1.6e+12", "log10_rate_constant_per_s": {"rev-vdW-DF2": [11.1, 11.3, 11.4], "r²SCAN+rVV10": [10.9, 11.1, 11.3], "optB88-vdW": [11.2, 11.4, 11.5], "RPBE": [11.6, 11.7, 11.8], "range": [0.7, 0.6, 0.5], "range_without_RPBE": [0.3, 0.3, 0.2]}}}, "in_rev-vdW-DF2": {"apart": {"ScBr*": "Sc to 3 Al", "Sc*": "Sc to 4 Al", "Br*": "Br to 2 Al"}, "along_the_path": {"before": {"eV_against_the_top_on_the_structures_mesh": -1.06, "parting_Sc1–Br2_Å": 2.46, "bonded": "Sc to 4 Al"}, "top": {"eV_against_the_top_on_the_structures_mesh": 0.0, "parting_Sc1–Br2_Å": 5.22, "bonded": "Sc to 4 Al; Br to 2 Al"}, "after": {"eV_against_the_top_on_the_structures_mesh": -0.01, "parting_Sc1–Br2_Å": 5.45, "bonded": "Sc to 4 Al; Br to 1 Al"}}, "at_the_top": {"bonds_to_the_slab_Å": {"Sc1–Al(l)": [2.7, 2.74, 2.9, 3.02], "Br2–Al(l)": [2.53, 3.0]}, "bader_charge_e": 0.21, "bader_charges_e": {"Sc1": 0.99, "Br2": -0.79}, "work_function_eV": {"the_layer_alone": 4.29, "with_it": 3.76}, "wavenumbers_cm-1": "8i 37 96 126 129 214", "structure_Å": "Sc1 0.00 0.00 4.25; Br2 1.00 -5.11 4.69; Al(l) 0.63 -1.39 2.02; Al(l) -2.29 -0.93 2.52; Al(l) 1.86 1.38 2.51; Al(l) -1.03 1.65 2.32; Al(l) 2.14 -3.58 2.38; Al(l) 0.40 -6.05 2.42"}}, "run_times": ["a search for a fragment's layers with the learned potential PET-MAD (84 atoms): 1,716 s on 16 vCPUs (AMD EPYC).", "anneals by molecular dynamics, and relaxations with a learned potential, and not DFT (80 atoms): 52 s on one shared H100.", "relaxations with a learned potential, and not DFT (80 atoms): 1 s on one shared H100.", "rev-vdW-DF2 relaxation of a slab in our DFT code, 4 runs (80 atoms): 39 to 131 s each on 16 vCPUs (AMD EPYC, Intel Xeon).", "rev-vdW-DF2 single point on a slab in our DFT code, with a search for lower electronic states, 4 runs (80 to 82 atoms): 17 to 478 s each on 16 vCPUs (AMD EPYC, Intel Xeon).", "a search for a fragment's poses with the learned potential PET-MAD (82 atoms): 113 s on 16 vCPUs (AMD EPYC).", "a search for a step's saddles with the learned potential PET-MAD (82 atoms): 788 s on 16 vCPUs (Intel Xeon).", "rev-vdW-DF2 search for a saddle and its ends in our DFT code, with the learned potential PET-MAD choosing the steps (82 atoms): 775 s on 16 vCPUs (AMD EPYC).", "r²SCAN+rVV10 single point on a slab in our DFT code, with a search for lower electronic states, 2 runs (80 to 82 atoms): 163 to 192 s each on 16 vCPUs (Intel Xeon).", "optB88-vdW single point on a slab in our DFT code, with a search for lower electronic states, 2 runs (80 to 82 atoms): 52 to 72 s each on 16 vCPUs (Intel Xeon).", "RPBE single point on a slab in our DFT code, with a search for lower electronic states, 2 runs (80 to 82 atoms): 28 to 34 s each on 16 vCPUs (AMD EPYC, Intel Xeon).", "rev-vdW-DF2 force constants of an adsorbate by finite differences in our DFT code (82 atoms): 97 s on 16 vCPUs (AMD EPYC)."]}